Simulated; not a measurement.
{"formula": "Ba6Ga5O", "space_group": "R-3c", "property": "surface energy and work function", "of": {"face": "(1 0 -1 1)", "termination": "half a plane of O, with Ga at 0.34 Å beneath it as cut"}, "method": {"name": "r²SCAN on a slab", "program": "dft", "known_error": "In our r²SCAN tests on four faces of Fe and Ni, work functions were 0.25 to 1.0 eV too low, and Fe's mean surface energy matched measurement; other magnets' are untested."}, "notes": ["The slab was started in the crystal's magnetic order, and no other was tried at the face.", "The surface stress is rough: in our test on one face of a metal, it went from 0.8 to 1.9 N/m with the mesh and the thickness.", "The cut leaves half of one plane on each side, and a face that ends in a whole plane can have very different values.", "The cut breaks 10.8 Ba–Ga (3.43 to 3.52 Å) and 2.7 Ba–O (2.76 Å) bonds per nm², for the two new faces together.", "The slab is bare and stoichiometric. A learned potential (PET-OMat) chose its cut and starting positions, from which r²SCAN relaxed it. A reconstruction may have been missed, and no other thickness was tried."], "caution": "The crystal's structure or ground state is in some doubt; see the notes after the results.", "structure": {"cell": {"a": 7.883, "c": 41.599}, "sites": [["Ba", "36f", 0.0068, 0.4371, 0.2035], ["Ga", "12c", 0, 0, 0.1969], ["Ga", "18e", 0.7999, 0, 0.25], ["O", "6b", 0, 0, 0]], "relaxed_in": "r²SCAN", "starting_structure": "a guess, made by putting other elements into another crystal's structure, and relaxing or resizing it with learned potentials", "slab": {"atoms": 96, "thickness_A": 13.5, "surface_cell": {"a": 14.59, "b": 15.77, "gamma": 74.3}}}, "values": {"surface_energy_J_per_m2": 0.63, "work_function_eV": 2.76, "tensile_surface_stress_averaged_over_directions_N_per_m": 0.1, "outer_atoms_move_out_from_slab_middle_A": {"O": -0.59}}, "ground_state": {"method": "r²SCAN", "program": "dft", "energy_above_hull_meV_per_atom": 0, "magnetic_order": "ferromagnetic", "kind_of_order_is_decided_in_this_method": false}, "notes_on_the_results": {"notes": ["Another cut of this face gives 0.65 J/m², as the mean of its two sides.", "The remaining notes are on the crystal's structure and ground state.", "The magnetic order is undecided, since the lowest states are too close to rank with confidence. DFT often gives a metal weak moments that the real one lacks, so this one's may not be real."]}, "run_times": {"this_property": ["The learned potential PET-OMat, first guess at the structure, which DFT may not use (24 atoms): 9 s on 4 vCPUs (AMD EPYC).", "The learned potential PET-OMat, screening and relaxations of candidate slabs, 4 runs: from 59 s (at most 96 atoms, 1 face) to 5.7 min (at most 96 atoms, 12 faces) on 16 vCPUs, summing to 12 min.", "r²SCAN relaxation in a fixed cell, 6 runs (spin-polarised, cell with vacuum): from 84 s (24 atoms, 25 k-points, 4 steps) to 9.1 min (48 atoms, 15 k-points, 7 steps) on 16 vCPUs (AMD EPYC), summing to 35 min.", "r²SCAN relaxation in a fixed cell (96 atoms, 9 k-points, spin-polarised, cell with vacuum, 10 steps): 19 min on 32 vCPUs (AMD EPYC).", "r²SCAN single point, 12 runs (spin-polarised): from 83 s (24 atoms, 49 k-points, cell with vacuum) to 20 min (96 atoms, 16 k-points, cell with vacuum) on 16 vCPUs (AMD EPYC), summing to 84 min.", "Together these used 45 vCPU-hours.", "These runs were for 7 cuts of its faces together."]}}